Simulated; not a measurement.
{"formula": "CaLaGa3OS6", "space_group": "P2_1", "property": "second-order optical susceptibility", "method": {"name": "r²SCAN perturbation theory to third order, for the electrons at low frequency with the ions held", "program": "The DFT code, with our own scripts for the figures over directions", "known_error": "In our tests on 17 crystals with gaps over 1.5 eV in r²SCAN, a main entry was typically 15% from the one measured with infrared light and at worst 3 times it, in NaNO₂, and small entries were far rougher."}, "notes": ["The response has local fields but no excitons, and keeps r²SCAN's own gap, which is about 3.1 eV on its k-mesh, though a mesh can miss the band edges.", "d is half of χ⁽²⁾, in Voigt's notation with x, y and z along a, b and c. Symmetry, and Kleinman's at low frequency, gives the entries that aren't listed, and all change sign in the inverted crystal.", "A powder's d is Kurtz and Perry's root mean square over orientations, which ignores phase matching. The largest d is a size, without its sign.", "Miller's ratio is the powder's d over the cube of the mean linear susceptibility.", "The remaining notes are on the crystal's structure and ground state.", "The gap in r²SCAN is typically 20 to 30% too narrow, by our tests."], "values": {"powder_d_pm_per_V": 3.88, "largest_d_with_pump_and_harmonic_polarised_alike_pm_per_V": 5.94, "light_polarised_for_that_d": "at θ = 53° from z and φ = 46° from x", "d_pm_per_V": {"d14": 4.52, "d23": 0.95, "d16": 0.36, "d22": -0.24}, "refractive_indices_for_light_polarised": {"along c": 2.225, "along b": 2.227, "along a": 2.303}, "miller_ratio_pm_per_V": 0.058}, "structure": {"cell": {"a": 6.058, "b": 9.33, "c": 9.325, "beta": 90.11}, "sites": [["Ca", "2a", 0.0118, 0, 0.4059], ["La", "2a", 0.013, 0.3044, 0.1005], ["Ga", "2a", 0.4295, 0.0275, 0.1234], ["Ga", "2a", 0.4307, 0.2808, 0.3765], ["Ga", "2a", 0.5003, 0.1554, 0.7441], ["O", "2a", 0.2842, 0.1606, 0.2422], ["S", "2a", 0.2065, 0.7867, 0.6165], ["S", "2a", 0.2071, 0.5174, 0.8854], ["S", "2a", 0.2493, 0.2193, 0.5791], ["S", "2a", 0.2504, 0.488, 0.3196], ["S", "2a", 0.2541, 0.0852, 0.9141], ["S", "2a", 0.2521, 0.8232, 0.1857]], "relaxed_in": "r²SCAN", "starting_structure": "a calculated one from the Materials Project"}, "ground_state": {"method": "r²SCAN", "program": "dft", "energy_above_hull_meV_per_atom": 0, "magnetic_order": "none"}, "run_times": {"this_property": ["r²SCAN DFPT Raman tensors and χ⁽²⁾ with their ground state (24 atoms, 12 k-points, further k-points of its own for the field's response): 7.3 min on 16 vCPUs (Intel Xeon)."]}}